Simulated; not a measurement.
{"formula": "KZnCrTe3", "space_group": "P2_1/m", "property": "effective masses", "method": {"name": "r²SCAN+rVV10 without spin–orbit coupling or phonons, as the bare bands' conductivity masses, averaged over each edge's carriers at 300 K", "program": "The DFT code and BoltzTraP2 26.3.1", "known_error": "We have no test on magnets, whose masses depend strongly on the functional."}, "notes": ["A carrier's mass is the harmonic mean over directions.", "The distance to the next band is the least at one k-point, among the states within 0.1 eV of the edge.", "A density-of-states mass is that of one band with both spins which would hold as many carriers.", "Spin–orbit coupling on its heavy atoms can change the masses markedly.", "The moments are held in their order, which a real crystal may have lost at 300 K. Another order, even of nearly the same energy, can halve or double a heavy mass.", "Coordinates of k are in the reciprocal axes of the conventional cell.", "The remaining notes are on the crystal's structure and ground state.", "Without a U, the gap in r²SCAN+rVV10 of a compound with moments on an open d shell can be several times too narrow.", "With spin–orbit coupling a gap in r²SCAN+rVV10 is usually too narrow, so it needn't be nearer the real one than the gap without.", "r²SCAN+rVV10 can choose the wrong magnetic order, or give one to a crystal that really has none."], "caution": "Some of these results are doubtful; see the notes after them.", "structure": {"cell": {"a": 8.975, "b": 4.143, "c": 10.083, "beta": 109.26}, "sites": [["K", "2e", 0.2131, 0.25, 0.2483], ["Zn", "2e", 0.0775, 0.25, 0.6016], ["Cr", "2e", 0.6686, 0.25, 0.1431], ["Te", "2e", 0.1235, 0.25, 0.8679], ["Te", "2e", 0.5353, 0.25, 0.8587], ["Te", "2e", 0.7617, 0.25, 0.4496]], "relaxed_in": "r²SCAN+rVV10", "starting_structure": "a calculated one from the Alexandria database"}, "values": {"electron_mass_mₑ": 0.56, "electron_masses_by_direction_mₑ": {"at 14° from [101]": 0.38, "along b": 0.5, "at 7° from [10−1]": 1.4}, "electron_density_of_states_mass_mₑ": 0.34, "effective_density_of_conduction_states_at_300_K_per_cm3": 5e+18, "conduction_bottom_at": "zone-boundary point k = (0, 0, 0.5)", "distance_to_the_next_conduction_band_of_its_spin_eV": 0.33, "distance_to_the_conduction_bottom_of_the_other_spin_eV": 1.05, "hole_mass_mₑ": 0.7, "hole_masses_by_direction_mₑ": {"at 6° from [101]": 0.29, "along b": 1.6, "along [10−1]": 3.7}, "hole_density_of_states_mass_mₑ": 0.86, "effective_density_of_valence_states_at_300_K_per_cm3": 2e+19, "valence_top_at": "Γ", "distance_to_the_next_valence_band_of_its_spin_eV": 0.03, "distance_to_the_valence_top_of_the_other_spin_eV": 0.14}, "ground_state": {"method": "r²SCAN+rVV10", "program": "dft", "energy_above_hull_meV_per_atom": 25, "magnetic_order": "ferromagnetic", "kind_of_order_is_decided_in_this_method": false}, "notes_on_the_results": {"notes": ["The real crystal may be a metal, without these band edges.", "The remaining notes are on the crystal's structure and ground state.", "The magnetic order is undecided, since the lowest states are too close to rank with confidence.", "The gap depends on the order: in r²SCAN+rVV10 and on the same k-points, another state, with opposed spins and no net moment, has a gap that is 0.11 eV wider."]}, "run_times": {"this_property": ["r²SCAN+rVV10 single point with band energies, 6 runs (12 atoms, 120 k-points, spin-polarised): from 33 s (bands at 49 k-points) to 68 s (bands at 279 k-points) on 16 vCPUs (Intel Xeon), summing to 5.2 min.", "BoltzTraP2, band interpolation and Boltzmann transport (12 atoms, 8 bands, 816 irreducible k-points): 28 s on 4 vCPUs (AMD EPYC).", "Together these used 84 vCPU-minutes."]}}